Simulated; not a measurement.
{"formula": "Ca4Te2SeS", "space_group": "P2/m", "property": "refractive index and optical absorption", "method": {"name": "r²SCAN+rVV10 by independent particles, moved to HSE06's gap, without excitons, local fields, phonons or spin–orbit coupling", "program": "dft", "known_error": "In our tests on 54 crystals with direct gaps over 1.2 eV, it missed the refractive index measured below the gap by 3% on average, while Abbe numbers were about a quarter too high, and absorption near the edge was often only half the measured."}, "notes": ["If p, d or f levels of Te form a band edge, spin–orbit coupling mixes them, which can brighten a weak or forbidden transition, though not one that parity forbids, and can shrink the spread between polarisations.", "The onsets share the error of HSE06's gap. In our tests on 150 semiconductors to which it gave 1 to 4 eV, HSE06 missed the measured gap by 0.3 eV on average, and was up to about 1 eV too narrow in ionic ones.", "The remaining notes are on the crystal's structure and ground state.", "The gap in r²SCAN+rVV10 is typically 20 to 30% too narrow, by our tests.", "With spin–orbit coupling a gap in r²SCAN+rVV10 is usually too narrow, so it needn't be nearer the real one than the gap without."], "caution": "Some of these results are doubtful; see the notes after them.", "values": {"refractive_index_at_long_wavelengths": 2.35, "electronic_permittivity": 5.51, "refractive_index_at_589_nm": 2.5, "birefringence_at_long_wavelengths": 0.004, "birefringence_at_589_nm": 0.005, "abbe_number": null, "onset_of_direct_absorption_at_1_per_μm_eV": 3.14, "onset_above_band_gap_eV": 0.93, "onset_of_direct_absorption_at_10_per_μm_eV": 3.52, "direct_absorption_at_589_nm_per_μm": 0, "efficiency_of_an_ideal_solar_cell_0.5_μm_thick_by_direct_absorption_percent": 2.3}, "structure": {"cell": {"a": 7.418, "b": 4.283, "c": 7.459, "beta": 109.35}, "sites": [["Ca", "2m", 0.2477, 0, 0.7303], ["Ca", "2n", 0.2614, 0.5, 0.272], ["Te", "1a", 0, 0, 0], ["Te", "1e", 0.5, 0.5, 0], ["Se", "1f", 0, 0.5, 0.5], ["S", "1g", 0.5, 0, 0.5]], "relaxed_in": "r²SCAN+rVV10", "starting_structure": "a calculated one from the Alexandria database"}, "ground_state": {"method": "r²SCAN+rVV10", "program": "dft", "energy_above_hull_meV_per_atom": 40, "magnetic_order": "none"}, "notes_on_the_results": {"notes": ["Every transition is moved up by 0.44 eV, which makes the least direct gap 2.21 eV, as in HSE06. That is also its band gap, to within 0.02 eV.", "The transition across r²SCAN+rVV10's least direct gap, at Γ, is forbidden or nearly so: its Kane energy 2|p|²/m is under 0.01 eV. The first transition at that point whose mean Kane energy is 1 eV or more lies 0.94 eV higher.", "Direct absorption that is under 1 per μm, but can still matter in a thick piece, begins at the least direct gap of 2.21 eV.", "Some polarisation reaches 1 per μm at 3.13 eV, and at 3.49 eV all of them do, a spread of 0.36 eV. The first polarisation lies at 3° from a and the last perpendicular to the ab plane, 86° apart.", "Up to 9 eV, the mean ε₂, smoothed, has a peak of 8.7 at 6.3 eV.", "The mean index rises by 0.1341 from 656 to 486 nm, for an Abbe number of 11.2, which doesn't count, since the crystal absorbs at or near those wavelengths.", "Sunlight (AM1.5G) offers 10.5 mA/cm² above the band gap of 2.21 eV, of which a film 500 nm thick on a mirror, with no reflection at its front, absorbs 1.3. With only the radiative loss of a perfect absorber with that gap, a film's efficiency would be 2.3%.", "Spin–orbit coupling, which is left out, narrows the least direct gap by 0.27 eV, and may move the onsets by as much. The absorption at 589 nm could then be much stronger."]}, "run_times": {"this_property": ["HSE06 single point with band energies (8 atoms, 48 k-points, bands at 1 k-point): 18 s on 16 vCPUs (AMD EPYC).", "r²SCAN+rVV10 single point with independent-particle optics, 2 runs (8 atoms, 80 k-points): 31 s (1 k-point for the optics, 36 empty bands) and 7.0 min (61 empty bands) on 4 vCPUs (AMD EPYC).", "Together these used 35 vCPU-minutes."]}}